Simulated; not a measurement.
{"formula": "V3O5F", "space_group": "P-1", "property": "relaxed structure and formation energy", "method": {"name": "r²SCAN+U (U = 1 eV on V)", "program": "dft", "known_error": "On oxides and halides with a U in our tests, it missed measured formation enthalpies by 0.03 eV per atom and volumes by 1% on average. Its competing phases and elements may have used any of our builds. Put on one zero, their energies agreed within 0.13 meV per atom in nine of ten, but about one magnetic run in fifty ended in another state."}, "notes": ["A learned potential took the relaxation's first steps, and DFT finished it. No distortion of lower symmetry was looked for, except any that an order of spins or orbitals brings, so the crystal may be unstable against one.", "The hull is built from a list of measured and predicted phases of these elements, in the same method. Most of those were relaxed by a learned potential and then loosely by DFT, which in a few left the potential's cell as it was.", "The energies of the metals with a U, and of O₂, F₂ and Cl₂, each have a shift that is fitted to measured formation enthalpies.", "In our tests on fluorides of Cr and Co, the method favoured the metal's higher valence by about 0.2 eV per metal atom, which bears on the energy above the hull.", "A label such as V1 counts that element's sites, in the structure's order.", "The formation energy is relative to V's fitted energy, O₂'s fitted energy and F₂'s fitted energy.", "In our tests on oxides, the gap in r²SCAN with a U missed measured ones by 0.5 eV on average, and was about as often too wide as too narrow.", "r²SCAN+U can choose the wrong magnetic order, or give one to a crystal that really has none."], "caution": "Some of these results are doubtful; see the notes after them.", "values": {"formation_energy_eV_per_atom": -2.598, "energy_above_hull_meV_per_atom": 11, "band_gap_eV": 0.12, "gap_is_direct": false, "least_direct_gap_eV": 0.17, "density_g_per_cm3": 4.53, "volume_Å3_per_atom": 10.25, "magnetic_order": "ferromagnetic", "kind_of_order_is_decided_in_this_method": true, "net_moment_μB_per_formula_unit": 4.0, "dimensions_of_bonding": 3, "is_polar": false, "nearest_neighbours_Å": {"V–O": 1.74, "V–F": 2.03}, "neighbours": {"V1": "4 O (2 at 1.93 and 2 at 1.98 Å) and 2 F at 2.03 Å [VO₄F₂ octahedron, angles 82 to 98°]", "V2": "6 O (2 at 1.97, 2 at 1.99 and 2 at 2.00 Å) [VO₆ octahedron, angles 78 to 102°]", "V3 and V4": "5 O at 1.74 to 2.05 Å and 1 F at 2.10 to 2.16 Å [VO₅F octahedron, uneven bonds, angles 78 to 99°]", "O1": "3 V (1 at 1.74, 1 at 1.98 and 1 at 2.05 Å)", "O2, O3 and O4": "3 V at 1.80 to 2.01 Å", "O5": "3 V (1 at 1.90, 1 at 1.93 and 1 at 2.02 Å)", "F": "3 V (1 at 2.03, 1 at 2.10 and 1 at 2.16 Å)"}, "shortest_distances_of_other_pairs_Å": {"V–V": 2.79}, "lowest_mixture_of_other_formulas": [{"formula": "V2O3F", "space_group": "Imma", "share_of_atoms": 0.667, "formation_energy_eV_per_atom": -2.67, "structure_is_from": "the Materials Project"}, {"formula": "VO2", "space_group": "P2_1/c", "share_of_atoms": 0.333, "formation_energy_eV_per_atom": -2.465, "structure_is_from": "our own calculations"}], "energy_above_that_mixture_meV_per_atom": 4}, "structure": {"cell": {"a": 5.443, "b": 5.449, "c": 6.925, "alpha": 73.6, "beta": 73.73, "gamma": 73.56}, "sites": [["V", "1a", 0, 0, 0], ["V", "1b", 0, 0, 0.5], ["V", "2i", 0.2969, 0.3705, 0.1642], ["V", "2i", 0.3426, 0.3446, 0.6497], ["O", "2i", 0.03, 0.6384, 0.172], ["O", "2i", 0.1096, 0.1078, 0.1987], ["O", "2i", 0.2383, 0.2321, 0.4714], ["O", "2i", 0.3043, 0.6919, 0.501], ["O", "2i", 0.4296, 0.4247, 0.8739], ["F", "2i", 0.3718, 0.9595, 0.8264]], "relaxed_in": "r²SCAN+U (U = 1 eV on V)", "before_relaxation": {"source": "a calculated one from the Materials Project", "space_group": "P-1", "cell": {"a": 5.42, "b": 5.427, "c": 6.994, "alpha": 71.83, "beta": 71.82, "gamma": 74.94}, "sites": [["V", "1a", 0, 0, 0], ["V", "1b", 0, 0, 0.5], ["V", "2i", 0.2987, 0.3624, 0.1689], ["V", "2i", 0.3369, 0.3607, 0.652], ["O", "2i", 0.0196, 0.6373, 0.1724], ["O", "2i", 0.1036, 0.1038, 0.1933], ["O", "2i", 0.2395, 0.2366, 0.4634], ["O", "2i", 0.2946, 0.7038, 0.499], ["O", "2i", 0.4354, 0.4354, 0.8689], ["F", "2i", 0.3725, 0.9683, 0.8277]]}}, "notes_on_the_results": {"notes": ["Through its 4 O and 2 F, V1 shares edges with 2 V, and corners with 8 V (V–O/F–V 126 to 131°). Through its 6 O, V2 shares edges with 2 V, and corners with 8 V (V–O–V 126 to 135°). Through their 5 O and 1 F, V3 and V4 each share edges with 2 V, and corners with 8 V (V–O/F–V 124 to 135°).", "The crystal lies 11 meV per atom above another structure of this formula, one from the Materials Project in space group Pmn2_1. That structure has a formation energy of −2.609 eV per atom and 10.2 Å³ per atom, and is listed with 18 atoms in its primitive cell. On its own mesh of k-points, that structure's gap is 0.3 eV in r²SCAN+U (a full calculation may find another magnetic order, and a gap that differs by about 1 eV).", "Occupations of the d shells' natural orbitals, out of 1 for each spin, with U = 1 eV on V: V1, majority 0.98, 0.92, 0.31, 0.18, 0.17 and minority 0.24, 0.16, 0.11, 0.08, 0.05; V2, majority 0.93, 0.83, 0.31, 0.25, 0.17 and minority 0.24, 0.21, 0.11, 0.08, 0.07; V3, majority 0.97, 0.35, 0.32, 0.28, 0.26 and minority 0.27 × 2, 0.17, 0.16, 0.09; V4, majority 0.98, 0.37, 0.33, 0.28, 0.26 and minority 0.29, 0.25, 0.16 × 2, 0.08.", "The electrons with a U may settle in several states, and this is the lowest that a search found in this cell.", "The band gap is indirect, from a point near k = (0.61, 0.38, 0.36) to a point near k = (−0.17, 0.17, 0.12). Both edges of the gap belong to the majority spin. The least direct gap within one spin lies at a point near k = (−0.39, 0.36, 0.13). Here k is in the reciprocal axes of the conventional cell."]}, "run_times": {"relaxation_and_ground_state": ["The learned potential PET-OMat, first guess at the structure, which DFT may not use (18 atoms): 10 s on 4 vCPUs (Intel Xeon).", "r²SCAN+U single point, 43 runs (spin-polarised): from 7 s (18 atoms, 60 k-points) to 2.9 min (36 atoms, 120 k-points) on 16 vCPUs, summing to 19 min.", "r²SCAN+U single point, 3 runs (18 atoms, light settings): from 19 s (36 k-points, spin-polarised) to 34 s (72 k-points) on 4 vCPUs (Intel Xeon), summing to 73 s.", "r²SCAN+U search for the lowest filling of the orbitals, 2 runs (18 atoms, 18 k-points, spin-polarised, light settings): 34 s to 3.9 min each on 4 vCPUs (Intel Xeon).", "r²SCAN+U relaxation, 5 runs (spin-polarised): from 46 s (18 atoms, 120 k-points, 8 steps) to 2.8 min (18 atoms, 245 k-points, 8 steps) on 16 vCPUs (Intel Xeon), summing to 8.8 min.", "r²SCAN+U single point with band energies, 3 runs (18 atoms, 240 k-points, spin-polarised): from 28 s (bands at 15 k-points) to 50 s (bands at 75 k-points) on 16 vCPUs, summing to 1.9 min.", "Together these used 8.3 vCPU-hours."]}}